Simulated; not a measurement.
{"formula": "RbCeSn2Cl8", "space_group": "C2/m", "property": "Mössbauer parameters", "of": {"nucleus": "119Sn"}, "method": {"name": "r²SCAN", "program": "dft", "known_error": "In our tests its isomer shifts missed 27 measured ones by 0.12 mm/s on average, and its splittings were typically a quarter off, and too large for tin(II)."}, "notes": ["The parameters are for atoms at rest. Velocities are for the γ ray of 23.87 keV. They are calculated without the U, on the structure and in the magnetic order that r²SCAN+U gave. The splitting has the sign of eQVzz, for the excited level's tabulated quadrupole moment Q of −132 mb (Stone, IAEA, INDC(NDS)-0833, 2021).", "The hyperfine field rests on the calculated magnetic order, leaves out its orbital and dipolar parts, and isn't given as a value. At Sb in Pd₂MnSb it was 15% too large (Phys. Rev. C 13, OSTI 7362589).", "The isomer shift is against CaSnO₃ or SnO₂, from the density at the nucleus by a straight line that is fitted to the measured shifts of 27 sites. How well it ranks similar crystals hasn't been tested.", "Spin–orbit coupling is left out, which can move the gradients at and beside Ce and Sn. In our tests it moved some heavy elements' by next to nothing, and Bi's in Bi₂Se₃ by over half.", "The gradients are those of the magnetic state, whose order, uneven filling of the orbitals or slight distortion can give a site a gradient or an asymmetry that the structure's symmetry forbids.", "The remaining notes are on the crystal's structure and ground state.", "In our tests on UO₂, CeO₂ and CeF₃, the gap in r²SCAN+U was about 1 to 3 eV too narrow (against the measured gaps in Chen and Kaltsoyannis, J. Phys. Chem. C 126, 11426, 2022; Lukens et al., Chemical Science, 2023; and Itoh et al., Journal of Luminescence, 2009).", "r²SCAN+U can choose the wrong magnetic order, or give one to a crystal that really has none."], "caution": "The crystal's structure or ground state is in some doubt; see the notes after the results.", "structure": {"cell": {"a": 9.497, "b": 9.334, "c": 9.435, "beta": 94.64}, "sites": [["Rb", "2a", 0, 0, 0], ["Ce", "2c", 0, 0, 0.5], ["Sn", "4i", 0.5011, 0, 0.7499], ["Cl", "4i", 0.2977, 0, 0.5404], ["Cl", "4i", 0.3229, 0, 0.9312], ["Cl", "8j", 0.0258, 0.1981, 0.2858]], "relaxed_in": "r²SCAN+U (U = 1 eV on Ce)", "starting_structure": "a calculated one from the Alexandria database"}, "values": {"sites": {"Sn": {"isomer_shift_mm_per_s": 3.9, "quadrupole_splitting_mm_per_s": 1.33, "Vzz_1e21_V_per_m2": -15.9, "asymmetry": 0.2, "Vzz_axis": "at 20° to its shortest bond (to Cl)", "contact_hyperfine_field_T": null}}}, "ground_state": {"method": "r²SCAN+U", "program": "dft", "energy_above_hull_meV_per_atom": 63, "magnetic_order": "ferromagnetic", "kind_of_order_is_decided_in_this_method": false}, "notes_on_the_results": {"notes": ["At Sn the calculation gives a contact hyperfine field of −1.0 T, counted as positive along the crystal's net spin moment.", "By Löwdin's projections, Sn's valence shell holds 1.89 s and 1.34 p electrons, of which the p orbital along the axis of Vzz holds 0.52 electrons, and the two across it 0.41 each on average. These counts move charge from anions to cations, so they compare only between sites with like neighbours, and to about 0.03 electron. In our tests an imbalance of under 0.2 electron followed the gradient poorly. In a few test crystals an s electron was worth about +3.6 mm/s of shift, and a p electron −0.4.", "The remaining notes are on the crystal's structure and ground state.", "The magnetic order is undecided, since the lowest states are too close to rank with confidence.", "The electrons with a U may settle in several states, and this is the lowest that a search found in this cell."]}, "run_times": {"this_property": ["r²SCAN single point (12 atoms, 30 k-points, spin-polarised): 86 s on 4 vCPUs (Intel Xeon).", "r²SCAN single point, 2 runs (12 atoms, 96 k-points, spin-polarised): 40 to 45 s each on 16 vCPUs (Intel Xeon).", "r²SCAN single point with electric field gradients (12 atoms, 96 k-points, spin-polarised): 34 s on 16 vCPUs (Intel Xeon).", "Together these used 37 vCPU-minutes."]}}